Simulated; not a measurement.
{"formula": "MnSnF6", "space_group": "Fm-3m", "property": "phonon spectrum", "method": {"name": "harmonic phonons by finite displacements in r²SCAN+U", "program": "Our DFT code for the forces and phonopy 4.13 for the interpolation, with our own scripts for the force constants and sums", "known_error": "In our tests of r²SCAN, 11 of 136 crystals with a measured structure had an imaginary mode, and in 7 crystals whose lowest mode was at 20i to 73i cm⁻¹, VASP's lay within 9 cm⁻¹ of it."}, "notes": ["The force constants are from frozen waves at 4 distinct wavevectors, on a superlattice that is at least 11 Å across.", "Its magnetic state has less symmetry than its space group, as has any distortion that comes with it, which can split modes, and where it makes two kinds of one named point, the softer is listed.", "The LO–TO splitting is from Born charges and ε∞ found by perturbation theory in our DFT code with PBEsol+U, on the crystal as relaxed in PBEsol+U, with a U of 3.9 eV on Mn, so the longitudinal modes and the highest frequency are less sure than the rest.", "The optical frequencies at Γ are without the shift of the longitudinal modes.", "The zone's boundary is listed only where a wave doubles the cell.", "The dispersion's lines are in the reciprocal axes of the conventional cell, and run from Γ up to the wave that doubles the primitive cell. A point with * is interpolated, which is least sure for the lowest branches, and can make a real mode imaginary. At ζ = 0 the longitudinal modes have their shift for that direction. The moments make some equivalent directions unlike. Each line is only one of those, and its indices don't say which.", "A negative frequency is an imaginary one.", "The values leave out spin–orbit coupling.", "The remaining notes are on the crystal's structure and ground state.", "In our tests on five chlorides and bromides, the gap in r²SCAN with a U was up to 1.5 eV too narrow. We have tested no fluoride, whose gap may be several eV too narrow.", "r²SCAN+U can choose the wrong magnetic order, or give one to a crystal that really has none."], "caution": "Some of these results are doubtful; see the notes after them.", "structure": {"cell": {"a": 8.143}, "sites": [["Mn", "4a", 0, 0, 0], ["Sn", "4b", 0.5, 0.5, 0.5], ["F", "24e", 0.258, 0, 0]], "relaxed_in": "r²SCAN+U (U = 1.7 eV on Mn)", "starting_structure": "a calculated one from the Alexandria database"}, "values": {"has_imaginary_modes": true, "most_imaginary_frequency_cm-1": -44, "most_imaginary_at": "Γ", "highest_frequency_cm-1": 643, "optical_frequencies_at_gamma_cm-1": [-44, -43, -43, 136, 136, 136, 178, 178, 178, 232, 232, 232, 269, 269, 269, 470, 471, 567, 567, 567, 618], "highest_longitudinal_frequency_at_gamma_cm-1": 639, "frequencies_at_zone_boundary_cm-1": {"X": [-43, 48, 48, 80, 105, 105, 141, 150, 150, 170, 170, 177, 196, 196, 236, 282, 282, 311, 471, 568, 568, 569, 575, 605], "L": [56, 68, 68, 87, 87, 118, 134, 156, 156, 202, 202, 202, 218, 218, 226, 226, 257, 262, 498, 498, 548, 548, 617, 643]}, "dispersion_cm-1": {"(ζ, 0, 0)": {"ζ = 0": [-44, -43, -43, 0, 0, 0, 136, 136, 136, 178, 178, 232, 232, 232, 244, 269, 269, 269, 470, 471, 567, 567, 618, 639], "ζ = 1/4*": [-43, -21, -19, 20, 20, 69, 137, 137, 137, 177, 177, 227, 227, 232, 248, 253, 272, 272, 470, 481, 567, 567, 618, 634], "ζ = 1/2*": [-42, 36, 36, 60, 61, 115, 139, 141, 141, 176, 176, 207, 215, 215, 234, 271, 278, 278, 470, 507, 567, 567, 611, 624], "ζ = 3/4*": [-42, 45, 45, 92, 92, 108, 141, 147, 147, 172, 173, 178, 203, 203, 235, 281, 281, 298, 470, 541, 567, 567, 595, 612], "ζ = 1": [-43, 48, 48, 80, 105, 105, 141, 150, 150, 170, 170, 177, 196, 196, 236, 282, 282, 311, 471, 568, 568, 569, 575, 605]}, "(ζ, ζ, 0)": {"ζ = 0": [-44, -43, -43, 0, 0, 0, 136, 136, 136, 178, 178, 232, 232, 232, 244, 269, 269, 269, 470, 471, 567, 567, 618, 639], "ζ = 1/4*": [-25, -6, 26, 28, 62, 78, 133, 138, 144, 177, 186, 221, 227, 227, 249, 251, 259, 275, 476, 483, 560, 567, 618, 638], "ζ = 1/2*": [52, 53, 62, 69, 90, 121, 133, 143, 155, 176, 203, 205, 216, 217, 223, 230, 265, 289, 493, 499, 549, 567, 613, 632], "ζ = 3/4*": [27, 71, 75, 88, 93, 98, 144, 145, 153, 174, 176, 188, 202, 205, 224, 263, 278, 304, 483, 527, 560, 568, 605, 613], "ζ = 1": [-43, 48, 48, 80, 105, 105, 141, 150, 150, 170, 170, 177, 196, 196, 236, 282, 282, 311, 471, 568, 568, 569, 575, 605]}, "(ζ, ζ, ζ)": {"ζ = 0": [-44, -43, -43, 0, 0, 0, 136, 136, 136, 178, 178, 232, 232, 232, 244, 269, 269, 269, 470, 471, 567, 567, 618, 639], "ζ = 1/8*": [-36, -33, -32, 34, 34, 46, 134, 138, 138, 179, 179, 228, 229, 229, 245, 265, 265, 269, 474, 474, 565, 565, 618, 639], "ζ = 1/4*": [17, 32, 33, 64, 64, 87, 128, 144, 144, 186, 186, 220, 222, 222, 249, 255, 255, 268, 483, 483, 559, 559, 618, 641], "ζ = 3/8*": [47, 58, 59, 82, 82, 120, 121, 151, 151, 197, 197, 208, 215, 215, 240, 240, 254, 265, 493, 493, 552, 552, 618, 642], "ζ = 1/2": [56, 68, 68, 87, 87, 118, 134, 156, 156, 202, 202, 202, 218, 218, 226, 226, 257, 262, 498, 498, 548, 548, 617, 643]}}, "density_of_states": {"bin_width_cm-1": 40, "percent_of_modes": [2, 12, 9, 13, 10, 15, 8, 4, 0, 0, 0, 2, 6, 5, 5, 8, 0], "percent_imaginary": 1.6}, "mean_frequency_cm-1": null, "zero_point_energy_meV_per_atom": null, "vibrational_entropy_J_per_K_mol_atoms": null, "isochoric_heat_capacity_J_per_K_mol_atoms": null}, "ground_state": {"method": "r²SCAN+U", "program": "our DFT code", "energy_above_hull_meV_per_atom": 11, "magnetic_order": "antiferromagnetic"}, "notes_on_the_results": {"notes": ["There are imaginary modes at 3 of the 4 wavevectors that were calculated. The lowest calculated mode is 44i cm⁻¹ at Γ. It has 100% of its kinetic energy on F. F moves furthest. So the crystal would distort at 0 K, unless zero-point motion prevents it. Heat can make such a structure stable, which harmonic phonons can't show.", "The sums over the modes don't count as values, since they need every mode to be real. With every imaginary mode, which is 1.6% of all, taken as a real one of the same size, the sums over the zone give a mean frequency of 260 cm⁻¹, a zero-point energy of 48.3 meV per atom, and at 298 K an entropy of 28.8 and a heat capacity of 21.2 J/(K·mol of atoms). The lowest gap in the spectrum runs from 156 to 170 cm⁻¹.", "The forces are those of its calculated antiferromagnetic order at 0 K.", "The remaining notes are on the crystal's structure and ground state.", "The crystal lies 11 meV per atom above another structure of this formula, one from the Materials Project in space group R-3."]}, "run_times": {"this_property": ["Our DFT code, r²SCAN+U single point (16 atoms, 64 k-points, spin-polarised): 26 s on 4 vCPUs (Intel Xeon).", "Our DFT code, r²SCAN+U single point, 24 runs (spin-polarised): from 10 s (16 atoms, 64 k-points) to 46 s (32 atoms, 32 k-points) on 16 vCPUs, summing to 11 min.", "Our DFT code, PBEsol+U single point, 2 runs (16 atoms, spin-polarised): 9 s (36 k-points) and 16 s (150 k-points) on 4 vCPUs (Intel Xeon).", "Our DFT code, PBEsol+U relaxation (16 atoms, 36 k-points, spin-polarised, 5 steps): 16 s on 4 vCPUs (Intel Xeon).", "Our DFT code, PBEsol+U single point with band energies (16 atoms, 150 k-points, bands at 65 k-points, spin-polarised): 13 s on 16 vCPUs (Intel Xeon).", "Our DFT code, PBEsol+U single point with band energies (16 atoms, 150 k-points, bands at 20 k-points, spin-polarised): 27 s on 4 vCPUs (Intel Xeon).", "Our DFT code, PBEsol+U DFPT permittivity and Born charges with their ground state (16 atoms, 64 k-points, further k-points of its own for the field's response, spin-polarised): 23 s on 16 vCPUs (Intel Xeon).", "phonopy, phonon spectrum and thermal properties from given force constants (8 atoms): 3 s on 4 vCPUs (AMD EPYC).", "phonopy, phonon density of states from given force constants (8 atoms): 2 s on 4 vCPUs (AMD EPYC).", "phonopy, phonon dispersion from given force constants (8 atoms): 2 s on 4 vCPUs (AMD EPYC).", "Together these used 3.1 vCPU-hours."]}}